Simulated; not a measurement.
{"formula": "Na2LiSnBr6", "space_group": "R3", "property": "electric field gradients and quadrupole couplings", "method": {"name": "r²SCAN+rVV10", "program": "dft", "known_error": "In our tests on 74 crystals, none a known magnet or with a U, 83 quadrupole couplings lay typically 10% from the measured ones, but small ones can be far off, and in four salts with nearly degenerate d orbitals Fe's Mössbauer splittings were mostly 1.6 to 3 times too large."}, "notes": ["The gradients are for atoms at rest. Vzz is the tensor's principal value of largest size. A coupling is the size of eQVzz/h, for the isotope's tabulated quadrupole moment Q (Stone, IAEA, INDC(NDS)-0833, 2021). A site's number counts its element's sites in the structure's order.", "Spin–orbit coupling is left out, which can move the gradients at and beside Sn. In our tests it moved some heavy elements' by next to nothing, and Bi's in Bi₂Se₃ by over half.", "The gradients are those of the magnetic state, whose order, uneven filling of the orbitals or slight distortion can give a site a gradient or an asymmetry that the structure's symmetry forbids. Where it makes a site's atoms differ, the largest is given. An NQR line leaves out the hyperfine field of that order, which would split it.", "The remaining notes are on the crystal's structure and ground state.", "r²SCAN+rVV10 can choose the wrong magnetic order, or give one to a crystal that really has none."], "caution": "The crystal's structure or ground state is in some doubt; see the notes after the results.", "values": {"sites": {"Na1": {"Vzz_1e21_V_per_m2": 0.045, "asymmetry": 0.0, "isotope": "23Na", "quadrupole_coupling_size_MHz": 0.114, "highest_NQR_line_MHz": 0.057}, "Na2": {"Vzz_1e21_V_per_m2": -0.092, "asymmetry": 0.0, "isotope": "23Na", "quadrupole_coupling_size_MHz": 0.231, "highest_NQR_line_MHz": 0.116}, "Li": {"Vzz_1e21_V_per_m2": 0.01, "asymmetry": 0.0, "isotope": "7Li", "quadrupole_coupling_size_MHz": 0.0096, "highest_NQR_line_MHz": 0.0048}, "Sn": {"Vzz_1e21_V_per_m2": 0.154, "asymmetry": 0.0}, "Br1": {"Vzz_1e21_V_per_m2": 20.7, "asymmetry": 0.27, "Vzz_axis": "towards a neighbouring Sn", "isotope": "79Br", "quadrupole_coupling_size_MHz": 155, "highest_NQR_line_MHz": 78.3}, "Br2": {"Vzz_1e21_V_per_m2": 24.5, "asymmetry": 0.08, "Vzz_axis": "towards a neighbouring Sn", "isotope": "79Br", "quadrupole_coupling_size_MHz": 183, "highest_NQR_line_MHz": 91.4}}}, "structure": {"cell": {"a": 6.988, "c": 20.647}, "sites": [["Na", "3a", 0, 0, 0], ["Na", "3a", 0, 0, 0.4972], ["Li", "3a", 0, 0, 0.6697], ["Sn", "3a", 0, 0, 0.3221], ["Br", "9b", 0.0042, 0.3574, 0.0716], ["Br", "9b", 0.0073, 0.6688, 0.2508]], "relaxed_in": "r²SCAN+rVV10", "starting_structure": "a calculated one from the Alexandria database"}, "ground_state": {"method": "r²SCAN+rVV10", "program": "dft", "energy_above_hull_meV_per_atom": 63, "magnetic_order": "antiferromagnetic"}, "notes_on_the_results": {"notes": ["By Löwdin's projections, Br1's p orbital along the axis of Vzz holds 1.68 electrons, and the two across it 1.92 each on average; Br2's p orbital along the axis of Vzz holds 1.66 electrons, and the two across it 1.92 each on average. These counts move charge from anions to cations, so they compare only between sites with like neighbours, and to about 0.03 electron. In our tests such counts followed large changes of a gradient, but not always those of about 10%.", "The remaining notes are on the crystal's structure and ground state.", "In r²SCAN+rVV10, a gap as narrow as this crystal's is often half the real one, or less.", "By the formula's charges, its Sn has a partly filled s shell, so in the real crystal those ions may split into two valences, and have no moments. In our tests the lowest forms of BaBiO₃, SrBiO₃ and BiO₂ had two Bi sites and no moments."]}, "run_times": {"this_property": ["r²SCAN+rVV10 single point with electric field gradients (20 atoms, 81 k-points, spin-polarised): 71 s on 16 vCPUs (Intel Xeon).", "r²SCAN+rVV10 single point (20 atoms, 81 k-points, spin-polarised): 71 s on 16 vCPUs (Intel Xeon).", "Together these used 38 vCPU-minutes."]}}